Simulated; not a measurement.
{"material": "amorphous Al₀.₇Ti₀.₃O₁.₆₅ on Ge", "family": "amorphous insulators on silicon, germanium and other cubic channels", "design": {"channel": "Ge", "host": "Al", "guest": "Ti", "share": 0.3, "nitrogen": 0}, "what": "one periodic stack of amorphous Al₀.₇Ti₀.₃O₁.₆₅ and Ge(001), with two interfaces", "formula": "Al38Ti16Ge88O105", "method": "A stack is periodic, with two abrupt interfaces on Ge(001), and has no native oxide, interlayer, hydrogen or fixed charge. The insulator has just enough extra anions to take the electrons of the faces' cut bonds. The insulator was melted and quenched between the faces by the learned potential PET-MAD, with every mass set to 25 u, under restraints that keep the channel whole, its back bonds free of anions, the anions apart and the film unpolarised. Then r²SCAN relaxed it for up to about eight steps at one k-point, with the channel's inner planes held, and lined up the two sides by the potentials at their atoms. The insulator's edges are medians over 6 cells of the glass alone, which PET-MAD quenched and r²SCAN relaxed. They are from PBE0 with 1/ε∞ of exact exchange, in one snapshot of PET-MAD's zero-point and 300 K vibrations. The channel's edges are HSE06's at r²SCAN's lattice, with the valence edge raised as spin–orbit coupling raises r²SCAN's. The code is our DFT code, but for the channel's lattice and spin–orbit shift and the glass's ε∞, which are VASP's.", "check_against_measurements": {"summary": "This method failed its check, against internal photoemission from one group on 12 channels and photoemission from seven groups on silicon. Between channels, a change in the insulator's conduction edge over the channel's valence edge was 0.68 eV off (root mean square), where 0.5 was allowed and predicting no change gives 0.70. A change of insulator was 0.69 eV off for electrons, against 0.64, and 0.87 for holes, against 0.92. Without silica, both were about twice as far off as predicting no change. Against internal photoemission, the conduction edges of insulators other than silica lay 0.5 eV too low on silicon, on average, and 0.5 eV too high on germanium. Barriers for holes were 0.7 eV too high on average, and Al₂O₃'s and HfO₂'s on silicon 0.9 to 2.3 eV too high. Nine of the alloy channels weren't compared, SiGe among them. The channel's gap, which the barrier for electrons subtracts, is unchecked, as are the density, the permittivity and the bonds.", "properties": {}}, "caveats": ["The potential feels no long-range field, and it sets where the ions near the interface end up, and so the interface's dipole. Melting eight pairs again in r²SCAN moved their mean barriers by up to 0.7 eV, and the standard errors leave that out.", "A stack has a gap if r²SCAN gives it over 0.3 eV at its one k-point. The others are averaged in, and the mean is unsound if they are the majority.", "By our own rule, a cell is partly crystallised if its cations' strongest Bragg peak is over half a perfect crystal's. Glassy ones have 0.15 to 0.4 of it, and some lie between.", "The hybrid's gaps of these glasses can miss those of real films by about 2 eV either way. Silica's is 9.9 eV against a measured 8.9 (Afanas'ev and Stesmans, 2000)."], "against_photoemission": "This very pair wasn't compared. In the check's Al₂O₃ on Ge, the insulator's conduction edge over the channel's valence edge is 0.58 eV above one group's measured value, and the barrier for holes is 0.48 eV above what follows from that group's gap of the insulator. This design may miss by another amount.", "this_stack": {"electron_barrier_ev": 2.34, "hole_barrier_ev": 3.097, "r2scan_gap_at_one_k_point_ev": 0.843}, "mean_of_all_stacks": {"electron_barrier_ev": 2.019, "hole_barrier_ev": 3.42, "percent_with_a_gap": 90.0}, "partly_crystallised": false, "strongest_bragg_peak_of_the_cations": 0.236, "mean_atom_of_the_channel_faces": {"bonds_to_insulator_anions": 2.0, "bonds_to_insulator_cations": 0.0, "bonds_along_the_face": 0.0, "share_with_under_four_bonds": 0.0}, "largest_force_left_ev_angstrom": 0.08, "quench_ps": 14.4, "structure_from_learned_potential": {"lattice_angstrom": [[11.361, 0.0, 0.0], [0.0, 11.361, 0.0], [0.0, 0.0, 31.576]], "sites_fractional": [["Ge", 0.006, 0.9743, 0.4538], ["Ge", 0.2454, 0.2897, 0.4488], ["Ge", 0.0054, 0.4987, 0.4339], ["Ge", 0.2275, 0.69, 0.4512], ["Ge", 0.4692, 0.991, 0.4562], ["Ge", 0.7761, 0.2359, 0.4512], ["Ge", 0.4893, 0.4699, 0.4581], ["Ge", 0.7838, 0.7767, 0.4553], ["Ge", 0.1301, 0.376, 0.3921], ["Ge", 0.3685, 0.1331, 0.4104], ["Ge", 0.1319, 0.8545, 0.4081], ["Ge", 0.3909, 0.6145, 0.4078], ["Ge", 0.6364, 0.3696, 0.4107], ["Ge", 0.893, 0.112, 0.4049], ["Ge", 0.6254, 0.8821, 0.413], ["Ge", 0.8724, 0.6385, 0.403], ["Ge", 0.9985, 0.2442, 0.3573], ["Ge", 0.2494, 0.9987, 0.3639], ["Ge", 0.002, 0.7534, 0.3586], ["Ge", 0.2623, 0.5083, 0.3573], ["Ge", 0.5023, 0.2516, 0.3635], ["Ge", 0.7503, 0.9988, 0.3625], ["Ge", 0.5051, 0.7539, 0.3638], ["Ge", 0.7464, 0.502, 0.3621], ["Ge", 0.125, 0.125, 0.3148], ["Ge", 0.375, 0.375, 0.3148], ["Ge", 0.125, 0.625, 0.3148], ["Ge", 0.375, 0.875, 0.3148], ["Ge", 0.625, 0.125, 0.3148], ["Ge", 0.875, 0.375, 0.3148], ["Ge", 0.625, 0.625, 0.3148], ["Ge", 0.875, 0.875, 0.3148], ["Ge", 0.0, 0.0, 0.2698], ["Ge", 0.25, 0.25, 0.2698], ["Ge", 0.0, 0.5, 0.2698], ["Ge", 0.25, 0.75, 0.2698], ["Ge", 0.5, 0.0, 0.2698], ["Ge", 0.75, 0.25, 0.2698], ["Ge", 0.5, 0.5, 0.2698], ["Ge", 0.75, 0.75, 0.2698], ["Ge", 0.125, 0.375, 0.2249], ["Ge", 0.375, 0.125, 0.2249], ["Ge", 0.125, 0.875, 0.2249], ["Ge", 0.375, 0.625, 0.2249], ["Ge", 0.625, 0.375, 0.2249], ["Ge", 0.875, 0.125, 0.2249], ["Ge", 0.625, 0.875, 0.2249], ["Ge", 0.875, 0.625, 0.2249], ["Ge", 0.0, 0.25, 0.1799], ["Ge", 0.25, 0.0, 0.1799], ["Ge", 0.0, 0.75, 0.1799], ["Ge", 0.25, 0.5, 0.1799], ["Ge", 0.5, 0.25, 0.1799], ["Ge", 0.75, 0.0, 0.1799], ["Ge", 0.5, 0.75, 0.1799], ["Ge", 0.75, 0.5, 0.1799], ["Ge", 0.125, 0.125, 0.1349], ["Ge", 0.375, 0.375, 0.1349], ["Ge", 0.125, 0.625, 0.1349], ["Ge", 0.375, 0.875, 0.1349], ["Ge", 0.625, 0.125, 0.1349], ["Ge", 0.875, 0.375, 0.1349], ["Ge", 0.625, 0.625, 0.1349], ["Ge", 0.875, 0.875, 0.1349], ["Ge", 0.0031, 0.0034, 0.0887], ["Ge", 0.2481, 0.2497, 0.088], ["Ge", 0.9962, 0.5049, 0.0888], ["Ge", 0.2479, 0.7507, 0.0892], ["Ge", 0.4982, 0.0069, 0.0904], ["Ge", 0.7479, 0.2558, 0.0872], ["Ge", 0.5011, 0.5016, 0.091], ["Ge", 0.7492, 0.7532, 0.0914], ["Ge", 0.125, 0.3837, 0.0454], ["Ge", 0.3798, 0.1275, 0.042], ["Ge", 0.1321, 0.8804, 0.0425], ["Ge", 0.3796, 0.627, 0.0474], ["Ge", 0.6247, 0.3916, 0.0418], ["Ge", 0.8808, 0.1331, 0.0447], ["Ge", 0.632, 0.8876, 0.0494], ["Ge", 0.8689, 0.6335, 0.0443], ["Ge", 0.9953, 0.2683, 0.0003], ["Ge", 0.2947, 0.9669, 0.9975], ["Ge", 0.9747, 0.7817, 0.0019], ["Ge", 0.2703, 0.4907, 0.0028], ["Ge", 0.481, 0.2817, 0.9991], ["Ge", 0.7699, 0.992, 0.0027], ["Ge", 0.5051, 0.7634, 0.0088], ["Ge", 0.7128, 0.5567, 0.9963], ["O", 0.8683, 0.2133, 0.4986], ["O", 0.1039, 0.8995, 0.8429], ["Ti", 0.6338, 0.1205, 0.9122], ["Ti", 0.0277, 0.9619, 0.7957], ["O", 0.5801, 0.8054, 0.9053], ["O", 0.648, 0.6294, 0.7223], ["O", 0.321, 0.1521, 0.5782], ["O", 0.1337, 0.2289, 0.6402], ["Al", 0.4841, 0.4123, 0.6473], ["O", 0.9055, 0.5423, 0.7287], ["O", 0.2875, 0.037, 0.6557], ["O", 0.7324, 0.1682, 0.7104], ["O", 0.6269, 0.6422, 0.5776], ["O", 0.579, 0.8623, 0.7348], ["Ti", 0.0233, 0.8443, 0.8984], ["O", 0.5325, 0.9975, 0.595], ["Al", 0.6732, 0.2085, 0.7595], ["Al", 0.6407, 0.7568, 0.5406], ["O", 0.0045, 0.4472, 0.8101], ["Al", 0.2253, 0.7939, 0.847], ["O", 0.6919, 0.7286, 0.7976], ["O", 0.2681, 0.7224, 0.8039], ["Al", 0.3682, 0.086, 0.6977], ["Al", 0.8392, 0.182, 0.5541], ["Ti", 0.986, 0.2887, 0.6595], ["O", 0.7599, 0.4805, 0.8036], ["O", 0.3832, 0.3305, 0.8889], ["O", 0.1286, 0.5616, 0.467], ["Ti", 0.8932, 0.7874, 0.5531], ["O", 0.0384, 0.8277, 0.5403], ["O", 0.943, 0.2928, 0.5647], ["O", 0.5105, 0.0392, 0.6925], ["O", 0.297, 0.2268, 0.713], ["O", 0.6163, 0.6797, 0.9788], ["Al", 0.8792, 0.4464, 0.927], ["Al", 0.8142, 0.0945, 0.6708], ["O", 0.3434, 0.8648, 0.8751], ["Al", 0.6898, 0.7651, 0.7432], ["O", 0.8691, 0.047, 0.5778], ["O", 0.5801, 0.8068, 0.6466], ["Al", 0.2126, 0.1084, 0.617], ["O", 0.7384, 0.6446, 0.8663], ["Al", 0.1546, 0.4281, 0.7936], ["O", 0.1361, 0.285, 0.7743], ["O", 0.2559, 0.1131, 0.8769], ["O", 0.3566, 0.885, 0.462], ["O", 0.5326, 0.562, 0.6564], ["O", 0.3409, 0.4079, 0.4663], ["O", 0.7721, 0.5481, 0.9444], ["Ti", 0.5333, 0.3755, 0.9019], ["O", 0.4047, 0.8606, 0.9818], ["Al", 0.2698, 0.6372, 0.7591], ["O", 0.2678, 0.6976, 0.5049], ["O", 0.7026, 0.0607, 0.96], ["O", 0.7578, 0.4435, 0.5636], ["Ti", 0.1204, 0.1224, 0.9172], ["O", 0.9561, 0.0461, 0.6643], ["O", 0.7137, 0.0114, 0.6416], ["O", 0.4949, 0.0542, 0.9018], ["O", 0.2778, 0.4323, 0.5505], ["Ti", 0.6168, 0.5786, 0.8167], ["Ti", 0.7818, 0.063, 0.8177], ["O", 0.5033, 0.4315, 0.5884], ["O", 0.1082, 0.0161, 0.5907], ["Ti", 0.2691, 0.2753, 0.8574], ["Al", 0.9061, 0.6973, 0.6353], ["Ti", 0.38, 0.3303, 0.5713], ["O", 0.1165, 0.611, 0.7431], ["O", 0.5151, 0.5238, 0.7753], ["Al", 0.1728, 0.4698, 0.5137], ["Al", 0.2591, 0.1688, 0.7658], ["O", 0.0102, 0.6754, 0.6752], ["O", 0.2579, 0.0128, 0.9454], ["O", 0.0523, 0.8598, 0.7537], ["Al", 0.6108, 0.4964, 0.5564], ["O", 0.0279, 0.4709, 0.5359], ["Al", 0.8946, 0.5289, 0.7859], ["Al", 0.495, 0.5861, 0.7119], ["O", 0.5133, 0.657, 0.8539], ["O", 0.5577, 0.5167, 0.5042], ["O", 0.8598, 0.9124, 0.8095], ["Ti", 0.9078, 0.4626, 0.5794], ["Al", 0.7025, 0.2881, 0.6725], ["Al", 0.5663, 0.9558, 0.6511], ["O", 0.5705, 0.2877, 0.6492], ["O", 0.0922, 0.027, 0.4959], ["O", 0.6634, 0.2677, 0.8867], ["O", 0.8302, 0.2359, 0.6428], ["O", 0.3644, 0.3776, 0.9837], ["O", 0.966, 0.249, 0.7136], ["Al", 0.7011, 0.0078, 0.585], ["O", 0.3744, 0.6709, 0.7222], ["Al", 0.112, 0.6171, 0.9267], ["Ti", 0.626, 0.655, 0.9067], ["O", 0.8695, 0.8843, 0.9823], ["Al", 0.4889, 0.8133, 0.8592], ["O", 0.096, 0.1854, 0.9695], ["O", 0.3365, 0.2563, 0.8051], ["Al", 0.0276, 0.3952, 0.8656], ["Ti", 0.431, 0.3891, 0.761], ["Al", 0.9835, 0.3284, 0.5091], ["Al", 0.2376, 0.3183, 0.672], ["Al", 0.0235, 0.1906, 0.7601], ["O", 0.7283, 0.405, 0.7038], ["Al", 0.8183, 0.757, 0.8309], ["O", 0.8989, 0.3542, 0.9705], ["O", 0.7352, 0.055, 0.8705], ["O", 0.0201, 0.5021, 0.91], ["O", 0.1838, 0.4157, 0.8493], ["O", 0.734, 0.8677, 0.5615], ["Al", 0.3647, 0.8147, 0.5122], ["Ti", 0.5139, 0.9733, 0.765], ["Al", 0.0505, 0.5399, 0.6988], ["O", 0.1219, 0.4114, 0.6866], ["Ti", 0.9732, 0.7314, 0.7389], ["O", 0.7579, 0.2396, 0.8054], ["Al", 0.139, 0.9479, 0.5411], ["O", 0.5391, 0.2762, 0.7613], ["O", 0.5474, 0.2558, 0.9497], ["O", 0.4342, 0.4327, 0.706], ["O", 0.22, 0.5693, 0.9598], ["O", 0.9191, 0.8382, 0.6125], ["Al", 0.4084, 0.0269, 0.563], ["O", 0.8924, 0.802, 0.8787], ["O", 0.4762, 0.277, 0.5288], ["O", 0.8886, 0.8831, 0.4758], ["O", 0.9097, 0.6406, 0.5808], ["O", 0.5416, 0.5154, 0.9262], ["O", 0.5984, 0.4374, 0.8505], ["O", 0.6531, 0.0603, 0.7802], ["O", 0.0278, 0.7362, 0.9512], ["O", 0.9222, 0.6803, 0.7961], ["O", 0.0206, 0.0009, 0.9146], ["O", 0.5103, 0.7983, 0.5208], ["O", 0.3408, 0.3521, 0.6334], ["O", 0.6466, 0.161, 0.4677], ["Al", 0.3514, 0.0058, 0.8992], ["O", 0.9448, 0.4418, 0.6362], ["O", 0.9201, 0.4008, 0.464], ["O", 0.7722, 0.6321, 0.6514], ["Al", 0.7647, 0.5472, 0.6995], ["O", 0.1395, 0.3168, 0.4925], ["O", 0.6868, 0.1467, 0.5554], ["Al", 0.622, 0.6698, 0.6334], ["O", 0.2847, 0.4815, 0.773], ["O", 0.1303, 0.0723, 0.7675], ["Al", 0.5781, 0.1709, 0.5167], ["O", 0.1438, 0.7199, 0.8867], ["O", 0.0832, 0.2499, 0.8834], ["O", 0.8669, 0.3796, 0.8763], ["O", 0.5033, 0.9042, 0.8153], ["Al", 0.9689, 0.9856, 0.6147], ["O", 0.9366, 0.1107, 0.7967], ["O", 0.7651, 0.7125, 0.507], ["O", 0.3632, 0.0493, 0.7541], ["O", 0.4832, 0.0452, 0.5115], ["O", 0.2959, 0.9207, 0.547], ["Al", 0.738, 0.3559, 0.8428], ["O", 0.8328, 0.7862, 0.7234]]}, "structure_after_r2scan": {"lattice_angstrom": [[11.361, 0.0, 0.0], [0.0, 11.361, 0.0], [0.0, 0.0, 31.576]], "sites_fractional": [["Ge", 0.9984, 0.9718, 0.4518], ["Ge", 0.2391, 0.2873, 0.4462], ["Ge", 0.9969, 0.4941, 0.4327], ["Ge", 0.2186, 0.6836, 0.4497], ["Ge", 0.4602, 0.9852, 0.4538], ["Ge", 0.7647, 0.2287, 0.4485], ["Ge", 0.4828, 0.4664, 0.4545], ["Ge", 0.7767, 0.776, 0.4527], ["Ge", 0.1238, 0.3755, 0.3909], ["Ge", 0.3641, 0.1306, 0.4093], ["Ge", 0.1267, 0.8514, 0.4081], ["Ge", 0.3844, 0.613, 0.4074], ["Ge", 0.6328, 0.3679, 0.4094], ["Ge", 0.8887, 0.1102, 0.404], ["Ge", 0.6184, 0.8798, 0.4123], ["Ge", 0.8688, 0.6376, 0.4024], ["Ge", 0.9946, 0.2412, 0.3563], ["Ge", 0.2461, 0.9953, 0.363], ["Ge", 0.9998, 0.7512, 0.3578], ["Ge", 0.2594, 0.5058, 0.3566], ["Ge", 0.4999, 0.2495, 0.3624], ["Ge", 0.7471, 0.9954, 0.3616], ["Ge", 0.5008, 0.7509, 0.3627], ["Ge", 0.7447, 0.4998, 0.3611], ["Ge", 0.125, 0.125, 0.3148], ["Ge", 0.375, 0.375, 0.3148], ["Ge", 0.125, 0.625, 0.3148], ["Ge", 0.375, 0.875, 0.3148], ["Ge", 0.625, 0.125, 0.3148], ["Ge", 0.875, 0.375, 0.3148], ["Ge", 0.625, 0.625, 0.3148], ["Ge", 0.875, 0.875, 0.3148], ["Ge", 0.0, 0.0, 0.2698], ["Ge", 0.25, 0.25, 0.2698], ["Ge", 0.0, 0.5, 0.2698], ["Ge", 0.25, 0.75, 0.2698], ["Ge", 0.5, 0.0, 0.2698], ["Ge", 0.75, 0.25, 0.2698], ["Ge", 0.5, 0.5, 0.2698], ["Ge", 0.75, 0.75, 0.2698], ["Ge", 0.125, 0.375, 0.2249], ["Ge", 0.375, 0.125, 0.2249], ["Ge", 0.125, 0.875, 0.2249], ["Ge", 0.375, 0.625, 0.2249], ["Ge", 0.625, 0.375, 0.2249], ["Ge", 0.875, 0.125, 0.2249], ["Ge", 0.625, 0.875, 0.2249], ["Ge", 0.875, 0.625, 0.2249], ["Ge", 0.0, 0.25, 0.1799], ["Ge", 0.25, 0.0, 0.1799], ["Ge", 0.0, 0.75, 0.1799], ["Ge", 0.25, 0.5, 0.1799], ["Ge", 0.5, 0.25, 0.1799], ["Ge", 0.75, 0.0, 0.1799], ["Ge", 0.5, 0.75, 0.1799], ["Ge", 0.75, 0.5, 0.1799], ["Ge", 0.125, 0.125, 0.1349], ["Ge", 0.375, 0.375, 0.1349], ["Ge", 0.125, 0.625, 0.1349], ["Ge", 0.375, 0.875, 0.1349], ["Ge", 0.625, 0.125, 0.1349], ["Ge", 0.875, 0.375, 0.1349], ["Ge", 0.625, 0.625, 0.1349], ["Ge", 0.875, 0.875, 0.1349], ["Ge", 0.0038, 0.0015, 0.0889], ["Ge", 0.2481, 0.2478, 0.0883], ["Ge", 0.9968, 0.5024, 0.0891], ["Ge", 0.2482, 0.7489, 0.0895], ["Ge", 0.499, 0.0049, 0.0904], ["Ge", 0.7483, 0.2543, 0.0878], ["Ge", 0.5014, 0.4998, 0.0911], ["Ge", 0.75, 0.7512, 0.0913], ["Ge", 0.1235, 0.3795, 0.045], ["Ge", 0.3762, 0.1213, 0.0417], ["Ge", 0.1289, 0.8743, 0.042], ["Ge", 0.3766, 0.6221, 0.0471], ["Ge", 0.6218, 0.3854, 0.0415], ["Ge", 0.8785, 0.1289, 0.0449], ["Ge", 0.6303, 0.883, 0.0488], ["Ge", 0.867, 0.6278, 0.0436], ["Ge", 0.9948, 0.2608, 0.0006], ["Ge", 0.2912, 0.9585, 0.9977], ["Ge", 0.9714, 0.7758, 0.0017], ["Ge", 0.2677, 0.4857, 0.0021], ["Ge", 0.4753, 0.2763, 0.0002], ["Ge", 0.7688, 0.987, 0.0029], ["Ge", 0.5033, 0.7567, 0.0088], ["Ge", 0.7103, 0.5484, 0.9965], ["O", 0.8564, 0.2053, 0.4964], ["O", 0.0926, 0.8854, 0.8406], ["Ti", 0.6264, 0.1053, 0.912], ["Ti", 0.0126, 0.9484, 0.7942], ["O", 0.5694, 0.7911, 0.9056], ["O", 0.6262, 0.6112, 0.7221], ["O", 0.3044, 0.1437, 0.5769], ["O", 0.118, 0.2182, 0.6387], ["Al", 0.4722, 0.4005, 0.6452], ["O", 0.8906, 0.5309, 0.728], ["O", 0.2739, 0.0293, 0.6547], ["O", 0.7179, 0.1577, 0.7088], ["O", 0.6161, 0.6323, 0.5743], ["O", 0.553, 0.8404, 0.7349], ["Ti", 0.0145, 0.8338, 0.8973], ["O", 0.5179, 0.9895, 0.5928], ["Al", 0.6558, 0.1903, 0.7583], ["Al", 0.6299, 0.747, 0.5372], ["O", 0.9954, 0.4359, 0.8092], ["Al", 0.2144, 0.7811, 0.8455], ["O", 0.6782, 0.7122, 0.7977], ["O", 0.2563, 0.7084, 0.8024], ["Al", 0.3558, 0.0748, 0.6969], ["Al", 0.8284, 0.1705, 0.5516], ["Ti", 0.9706, 0.2799, 0.6577], ["O", 0.7496, 0.4639, 0.803], ["O", 0.3782, 0.3196, 0.8876], ["O", 0.1213, 0.5543, 0.466], ["Ti", 0.8793, 0.7763, 0.5515], ["O", 0.0227, 0.8189, 0.5376], ["O", 0.9325, 0.2814, 0.5624], ["O", 0.4969, 0.0248, 0.6914], ["O", 0.2838, 0.217, 0.7118], ["O", 0.6128, 0.6694, 0.9787], ["Al", 0.8724, 0.4327, 0.9263], ["Al", 0.7999, 0.0808, 0.6698], ["O", 0.3324, 0.8512, 0.8745], ["Al", 0.6676, 0.7473, 0.7437], ["O", 0.8565, 0.0363, 0.5764], ["O", 0.5633, 0.7968, 0.6443], ["Al", 0.1977, 0.0974, 0.6158], ["O", 0.7305, 0.6333, 0.8668], ["Al", 0.1442, 0.4111, 0.7927], ["O", 0.1205, 0.2706, 0.7725], ["O", 0.2496, 0.1015, 0.8768], ["O", 0.3468, 0.8804, 0.4592], ["O", 0.5151, 0.5545, 0.6514], ["O", 0.3367, 0.4023, 0.4635], ["O", 0.7625, 0.5309, 0.9439], ["Ti", 0.5262, 0.3626, 0.9045], ["O", 0.4003, 0.8516, 0.9817], ["Al", 0.2534, 0.6253, 0.7571], ["O", 0.2554, 0.6962, 0.5033], ["O", 0.7024, 0.0533, 0.9594], ["O", 0.744, 0.4298, 0.5606], ["Ti", 0.1152, 0.1121, 0.9173], ["O", 0.9391, 0.0254, 0.664], ["O", 0.6978, 0.0015, 0.6396], ["O", 0.486, 0.0394, 0.9034], ["O", 0.2656, 0.4254, 0.5491], ["Ti", 0.6069, 0.5611, 0.8178], ["Ti", 0.7659, 0.0459, 0.8161], ["O", 0.4906, 0.4207, 0.5862], ["O", 0.0944, 0.003, 0.5899], ["Ti", 0.2616, 0.2635, 0.8573], ["Al", 0.8895, 0.6845, 0.6331], ["Ti", 0.3658, 0.3211, 0.5699], ["O", 0.1005, 0.6063, 0.7409], ["O", 0.4992, 0.4996, 0.7808], ["Al", 0.16, 0.4609, 0.5126], ["Al", 0.2437, 0.1569, 0.7647], ["O", 0.9909, 0.6627, 0.6733], ["O", 0.2504, 0.0005, 0.9454], ["O", 0.0308, 0.8506, 0.7507], ["Al", 0.5981, 0.4856, 0.554], ["O", 0.0151, 0.4612, 0.5337], ["Al", 0.8833, 0.5151, 0.7854], ["Al", 0.4763, 0.5795, 0.7055], ["O", 0.5032, 0.6427, 0.8548], ["O", 0.5503, 0.5069, 0.5016], ["O", 0.8449, 0.8977, 0.8085], ["Ti", 0.8941, 0.4502, 0.5767], ["Al", 0.6887, 0.2752, 0.6702], ["Al", 0.55, 0.946, 0.6485], ["O", 0.5571, 0.2747, 0.6465], ["O", 0.0804, 0.021, 0.4956], ["O", 0.654, 0.2517, 0.8867], ["O", 0.818, 0.2216, 0.6411], ["O", 0.3582, 0.3693, 0.9833], ["O", 0.9531, 0.2343, 0.7113], ["Al", 0.6875, 0.9986, 0.5831], ["O", 0.3575, 0.6586, 0.7201], ["Al", 0.1033, 0.6076, 0.9261], ["Ti", 0.6156, 0.6405, 0.9067], ["O", 0.8678, 0.8796, 0.9823], ["Al", 0.4781, 0.7984, 0.8596], ["O", 0.093, 0.1752, 0.9694], ["O", 0.3219, 0.2445, 0.804], ["Al", 0.0207, 0.3843, 0.865], ["Ti", 0.4177, 0.376, 0.7592], ["Al", 0.9733, 0.3183, 0.5066], ["Al", 0.2219, 0.3074, 0.6706], ["Al", 0.0083, 0.1758, 0.7582], ["O", 0.7194, 0.3967, 0.6978], ["Al", 0.8061, 0.7435, 0.8306], ["O", 0.8968, 0.3437, 0.9703], ["O", 0.7209, 0.0372, 0.8691], ["O", 0.0115, 0.492, 0.909], ["O", 0.1766, 0.4039, 0.8478], ["O", 0.7195, 0.8582, 0.5597], ["Al", 0.3549, 0.8109, 0.5096], ["Ti", 0.4963, 0.9563, 0.7647], ["Al", 0.0357, 0.5303, 0.6978], ["O", 0.1063, 0.4022, 0.6844], ["Ti", 0.954, 0.719, 0.7377], ["O", 0.7383, 0.2226, 0.8048], ["Al", 0.1258, 0.9376, 0.5398], ["O", 0.5226, 0.2594, 0.7582], ["O", 0.5403, 0.2449, 0.9509], ["O", 0.4305, 0.4249, 0.7043], ["O", 0.2133, 0.5595, 0.9584], ["O", 0.9046, 0.8253, 0.6104], ["Al", 0.3946, 0.0221, 0.5608], ["O", 0.8833, 0.792, 0.8776], ["O", 0.4609, 0.2655, 0.5278], ["O", 0.8752, 0.8873, 0.4719], ["O", 0.8937, 0.6282, 0.579], ["O", 0.5287, 0.5039, 0.9281], ["O", 0.5987, 0.4284, 0.8548], ["O", 0.6398, 0.0408, 0.7773], ["O", 0.0211, 0.7273, 0.9507], ["O", 0.9087, 0.6669, 0.7953], ["O", 0.0152, 0.9912, 0.9124], ["O", 0.5008, 0.7878, 0.5162], ["O", 0.3268, 0.3438, 0.6325], ["O", 0.6331, 0.1586, 0.4656], ["Al", 0.3427, 0.992, 0.8992], ["O", 0.9294, 0.4305, 0.6331], ["O", 0.9121, 0.393, 0.4616], ["O", 0.7543, 0.6245, 0.6502], ["Al", 0.7493, 0.5398, 0.6984], ["O", 0.1313, 0.3099, 0.4901], ["O", 0.6757, 0.1361, 0.5529], ["Al", 0.6077, 0.6617, 0.6298], ["O", 0.2673, 0.468, 0.7684], ["O", 0.1157, 0.0587, 0.7661], ["Al", 0.5662, 0.1634, 0.5148], ["O", 0.1337, 0.7084, 0.8855], ["O", 0.0795, 0.2405, 0.8832], ["O", 0.8603, 0.364, 0.8758], ["O", 0.4915, 0.8918, 0.816], ["Al", 0.9546, 0.9726, 0.6135], ["O", 0.9193, 0.0954, 0.7938], ["O", 0.7585, 0.7088, 0.5042], ["O", 0.3484, 0.0378, 0.7533], ["O", 0.4718, 0.0375, 0.5095], ["O", 0.2842, 0.9146, 0.5448], ["Al", 0.7297, 0.3395, 0.8431], ["O", 0.8098, 0.7674, 0.7231]]}, "definitions": "The barrier for holes is the channel's valence edge less the insulator's, and that for electrons is the insulator's conduction edge less the channel's. By our own rule, the glass's valence edge passes over one filled level for every 20 anions, which in oxides usually puts it 0.2 to 0.7 eV under the highest, and with nitrogen can put it further. Its conduction edge passes over up to as many empty levels that are spread over fewer than ten atoms.", "run_times": ["r²SCAN and HSE06 on the channel's crystal in our DFT code (8 atoms): 44 s on 16 vCPUs (Intel Xeon).", "melt, quench and vibrations of the glass with PET-MAD, 6 runs (114 atoms): 2,612 to 3,048 s each on 4 vCPUs (AMD EPYC).", "r²SCAN relaxation of the glass in our DFT code, 6 runs (114 atoms): 104 to 600 s each on 16 vCPUs (AMD EPYC, Intel Xeon).", "levels of the glass in our DFT code, once with HSE06 and twice with dielectric-dependent PBE0, 6 runs (114 atoms): 201 to 953 s each on 16 vCPUs (AMD EPYC).", "melt and quench of the insulator on the channel with PET-MAD, 10 runs (247 atoms): 846 to 2,100 s each on 16 vCPUs (AMD EPYC, Intel Xeon).", "r²SCAN relaxation of the stack in our DFT code, 10 runs (247 atoms): 188 to 564 s each on 16 vCPUs (AMD EPYC, Intel Xeon)."]}